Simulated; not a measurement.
{"formula": "In3AlP4", "space_group": "P-43m", "property": "point defect", "of": {"defect": "C on P's site"}, "method": {"name": "HSE06 supercell at one k-point, with the atoms held where r²SCAN left them after a search in PBEsol, and corrected for its size", "program": "VASP 6.6.1, with our DFT code for the band gap and the permittivities, and pydefect 0.10.1 for the correction", "known_error": "Only two deep acceptors' levels were checked, which were 0.06 and 0.13 eV deeper than measured."}, "notes": ["Only the nearest neighbours are listed, so longer bonds may be left out.", "A shallow level's depth isn't the hybrid's own, since the model takes its mass and permittivity from the study in r²SCAN.", "The remaining notes are on the crystal's structure and ground state.", "The gap in r²SCAN is typically 20 to 30% too narrow, by our tests."], "caution": "Some of these results are doubtful; see the notes after them.", "values": {"host_band_gap_eV": 2.0, "stable_charges": [0, -1], "transition_levels": [{"charges": "0/-1", "above_valence_band_eV": 0.08, "below_conduction_band_eV": 1.92, "kind": "shallow acceptor"}]}, "structure": {"cell": {"a": 5.793}, "sites": [["In", "3c", 0, 0.5, 0.5], ["Al", "1a", 0, 0, 0], ["P", "4e", 0.2386, 0.2386, 0.2386]], "relaxed_in": "r²SCAN", "starting_structure": "a calculated one from the Alexandria database"}, "ground_state": {"method": "r²SCAN", "program": "our DFT code", "energy_above_hull_meV_per_atom": 9, "magnetic_order": "none"}, "notes_on_the_results": {"notes": ["Charges from +3 to −1 were calculated, in a supercell of 48 atoms whose images lie 10.0 Å apart. There, at one mean-value k-point, away from Γ, VASP relaxed 15 defect structures with PBEsol, and then, with r²SCAN, the best at each charge that the defect held. A relaxation stops, often at its first step in the second functional, once it is predicted to gain under 4 meV more in the first or 8 meV in the second, and that gain is counted. One that runs out of steps may have up to 50 meV left. The size correction (after Kumagai and Oba) uses a static permittivity of 11.7.", "VASP then ran HSE06 on two of the defect's structures and on the perfect cell, with the atoms held. Those are the states that were stable in r²SCAN or might become so, and the hybrid hasn't tested any other charge. The valence-band top is the perfect cell's highest level, moved by r²SCAN's step from its k-point to the true top, and the gap of 2.0 eV is HSE06's by our DFT code.", "As the Fermi level rises through the gap, the defect's charge goes from 0 to −1. (0/−1) is shallow: no deeper state of its hole was found, and a hydrogen-like model with a calculated band mass of 0.82 free-electron masses binds it by roughly 0.082 eV. No positive state was found to be stable in the gap.", "Counting from the valence-band top, the study from r²SCAN's energies, in the same gap, has (0/−1) shallow, about 0.082 eV from the valence-band top by a hydrogen-like model.", "At a charge of −1, it has 1 Al at 2.01 Å and 3 In at 2.23 Å, where P had 1 Al at 2.39 Å and 3 In at 2.55 Å.", "In HSE06 some of the charge is in a band at a charge of 0, so that state is left out.", "These further numbers aren't settled. A state at a charge of 0 isn't counted, since some of the charge is in a band. If it is counted, then by HSE06's own states, at 0 and −1, (0/−1) lies 0.09 eV inside the valence band. The energy of so spread a hole depends on the cell. At its one k-point, the perfect crystal's highest filled level lies 0.44 eV below the valence-band top, and the hole gains up to 0.11 eV by exchange with itself."]}, "run_times": {"this_property": ["Our DFT code, r²SCAN single point (8 atoms, 54 k-points): 5 s on 4 vCPUs (AMD EPYC).", "Our DFT code, HSE06 single point with band energies (8 atoms, 54 k-points, bands at 1 k-point): 16 s on 16 vCPUs (AMD EPYC).", "Our DFT code, r²SCAN single point with band energies (8 atoms, 5×5×5 k-mesh, bands at 4 k-points): 6 s on 4 vCPUs (AMD EPYC).", "Our DFT code, r²SCAN DFPT Γ-point phonons, permittivity and Born charges with their ground state (8 atoms, 5×5×5 k-mesh, further k-points of its own for the field's response): 20 s on 16 vCPUs (AMD EPYC).", "pydefect, finite-size charge corrections, 18 runs: 1 to 4 s each on 4 vCPUs, summing to 42 s.", "Its runs, timed or not, include those on the perfect crystal, and the semilocal search for the defect's structures."]}}